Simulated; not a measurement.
{"material": "amorphous Sc₀.₇Zr₀.₃O₁.₆₅ on Si", "family": "amorphous insulators on silicon, germanium and other cubic channels", "design": {"channel": "Si", "host": "Sc", "guest": "Zr", "share": 0.3, "nitrogen": 0}, "what": "one cell of amorphous Sc₀.₇Zr₀.₃O₁.₆₅", "formula": "Sc28Zr12O66", "method": "Quenched from the melt with the learned potential PET-MAD, which also gave the vibrations, and relaxed with its cell in r²SCAN (our DFT code). The gap with vibrations is from one snapshot, so its difference from the gap at rest is noisy. A gap is at Γ. It passes over one filled level for every 20 anions, and up to as many empty ones that are spread over fewer than ten atoms. The optical permittivity is from r²SCAN in VASP.", "check_against_measurements": {"summary": "This method failed its check, against internal photoemission from one group on 12 channels and photoemission from seven groups on silicon. Between channels, a change in the insulator's conduction edge over the channel's valence edge was 0.68 eV off (root mean square), where 0.5 was allowed and predicting no change gives 0.70. A change of insulator was 0.69 eV off for electrons, against 0.64, and 0.87 for holes, against 0.92. Without silica, both were about twice as far off as predicting no change. Against internal photoemission, the conduction edges of insulators other than silica lay 0.5 eV too low on silicon, on average, and 0.5 eV too high on germanium. Barriers for holes were 0.7 eV too high on average, and Al₂O₃'s and HfO₂'s on silicon 0.9 to 2.3 eV too high. Nine of the alloy channels weren't compared, SiGe among them. The channel's gap, which the barrier for electrons subtracts, is unchecked, as are the density, the permittivity and the bonds.", "properties": {}}, "caveats": ["By our own rule, a cell is partly crystallised if its cations' strongest Bragg peak is over half a perfect crystal's. Glassy ones have 0.15 to 0.4 of it, and some lie between.", "The hybrid's gaps of these glasses can miss those of real films by about 2 eV either way. Silica's is 9.9 eV against a measured 8.9 (Afanas'ev and Stesmans, 2000)."], "quench_ps": 13.8, "partly_crystallised": false, "density_g_cm3": 4.046, "optical_permittivity_zz": 4.134, "gap_ev": {"r2scan": 4.4, "hse06": 5.557, "dielectric_dependent_pbe0": 6.245, "dielectric_dependent_pbe0_with_vibrations": 5.924}, "cations": {"Sc": {"anions_around": 5.893, "median_bond_angstrom": 2.113}, "Zr": {"anions_around": 6.0, "median_bond_angstrom": 2.098}}, "largest_force_left_ev_angstrom": 0.055, "structure_from_learned_potential": {"lattice_angstrom": [[11.23, 0.0, 0.0], [0.0, 11.23, 0.0], [0.0, 0.0, 11.23]], "sites_fractional": [["O", 0.2259, 0.3079, 0.0267], ["O", 0.4331, 0.7401, 0.5983], ["O", 0.0899, 0.4906, 0.704], ["O", 0.3618, 0.9924, 0.4792], ["O", 0.5259, 0.8865, 0.3111], ["O", 0.0054, 0.8213, 0.0025], ["Sc", 0.5566, 0.8256, 0.7173], ["Sc", 0.5072, 0.4932, 0.2126], ["Sc", 0.2892, 0.5809, 0.372], ["Sc", 0.8145, 0.23, 0.5122], ["Sc", 0.6047, 0.8181, 0.1668], ["Sc", 0.1385, 0.8769, 0.8493], ["Sc", 0.5369, 0.0653, 0.5584], ["O", 0.333, 0.4435, 0.7948], ["O", 0.0296, 0.8269, 0.256], ["O", 0.4237, 0.7974, 0.1176], ["Sc", 0.0251, 0.6897, 0.3808], ["O", 0.4724, 0.5746, 0.3902], ["O", 0.2214, 0.2521, 0.614], ["Sc", 0.0517, 0.0041, 0.26], ["O", 0.0127, 0.102, 0.6812], ["O", 0.0325, 0.4604, 0.9824], ["Zr", 0.3878, 0.6782, 0.9859], ["Sc", 0.5211, 0.7588, 0.4369], ["O", 0.2387, 0.7822, 0.9556], ["O", 0.6165, 0.6455, 0.1951], ["O", 0.6775, 0.1164, 0.4633], ["O", 0.6612, 0.0578, 0.1894], ["O", 0.029, 0.3825, 0.1996], ["Zr", 0.3627, 0.5956, 0.6888], ["Zr", 0.7793, 0.0441, 0.0424], ["Sc", 0.1334, 0.4052, 0.5449], ["O", 0.8873, 0.1532, 0.3508], ["Sc", 0.5031, 0.133, 0.8499], ["O", 0.9161, 0.6788, 0.5349], ["O", 0.8739, 0.2055, 0.9946], ["O", 0.1093, 0.8114, 0.5112], ["O", 0.7872, 0.4289, 0.0788], ["Sc", 0.2454, 0.1048, 0.0718], ["O", 0.4114, 0.1017, 0.0116], ["O", 0.9759, 0.3288, 0.489], ["O", 0.6414, 0.1438, 0.9737], ["Zr", 0.6183, 0.499, 0.4764], ["Sc", 0.1589, 0.4273, 0.8571], ["O", 0.5267, 0.4611, 0.6408], ["Zr", 0.0366, 0.666, 0.6626], ["O", 0.4829, 0.5323, 0.0336], ["Sc", 0.8585, 0.8124, 0.8655], ["O", 0.1632, 0.0432, 0.9176], ["O", 0.0904, 0.1569, 0.1705], ["Sc", 0.2777, 0.8446, 0.56], ["O", 0.2203, 0.7061, 0.6989], ["O", 0.5473, 0.2097, 0.6805], ["Zr", 0.1839, 0.1342, 0.7549], ["O", 0.8246, 0.6575, 0.0395], ["O", 0.8928, 0.992, 0.1733], ["O", 0.9985, 0.8408, 0.7334], ["O", 0.527, 0.3222, 0.1165], ["O", 0.7876, 0.2086, 0.6924], ["O", 0.1244, 0.565, 0.4577], ["Sc", 0.6766, 0.3223, 0.9924], ["O", 0.1178, 0.0707, 0.4161], ["O", 0.6704, 0.6634, 0.4929], ["O", 0.7303, 0.3805, 0.55], ["O", 0.8538, 0.0034, 0.8719], ["O", 0.326, 0.7666, 0.3882], ["Sc", 0.5141, 0.1484, 0.1467], ["Sc", 0.7645, 0.014, 0.3411], ["Sc", 0.7768, 0.798, 0.5591], ["Zr", 0.9043, 0.1638, 0.8106], ["O", 0.4306, 0.2275, 0.4933], ["O", 0.066, 0.2608, 0.8468], ["Sc", 0.0259, 0.9599, 0.5697], ["Zr", 0.8763, 0.7949, 0.1572], ["O", 0.2073, 0.964, 0.69], ["Sc", 0.1788, 0.4807, 0.1379], ["O", 0.9223, 0.6401, 0.8081], ["Sc", 0.3587, 0.9049, 0.276], ["O", 0.7362, 0.8668, 0.0302], ["O", 0.609, 0.8853, 0.5475], ["O", 0.2577, 0.5417, 0.9848], ["Sc", 0.4003, 0.3866, 0.973], ["Zr", 0.8729, 0.5223, 0.9369], ["O", 0.7721, 0.4012, 0.8481], ["Sc", 0.7652, 0.5467, 0.2053], ["O", 0.6583, 0.4421, 0.3115], ["O", 0.208, 0.9454, 0.1696], ["O", 0.5079, 0.9888, 0.7426], ["O", 0.3609, 0.1076, 0.2504], ["O", 0.1655, 0.6397, 0.2214], ["O", 0.871, 0.937, 0.4901], ["O", 0.3118, 0.4779, 0.5584], ["Zr", 0.0304, 0.2642, 0.3312], ["O", 0.3438, 0.2059, 0.7984], ["O", 0.7519, 0.8389, 0.2781], ["O", 0.5416, 0.3314, 0.8723], ["Sc", 0.0323, 0.2803, 0.0462], ["Sc", 0.6628, 0.3476, 0.7161], ["Sc", 0.1476, 0.7848, 0.1119], ["O", 0.1963, 0.3081, 0.3849], ["O", 0.7322, 0.7968, 0.7368], ["O", 0.3291, 0.4715, 0.2328], ["Zr", 0.395, 0.3169, 0.6529], ["O", 0.461, 0.6952, 0.8249], ["O", 0.897, 0.6415, 0.2669], ["Zr", 0.2915, 0.1553, 0.4132]]}, "structure_after_r2scan": {"lattice_angstrom": [[11.457, -0.048, 0.277], [-0.048, 11.094, -0.173], [0.277, -0.173, 11.018]], "sites_fractional": [["O", 0.2208, 0.3439, 0.02], ["O", 0.4355, 0.7413, 0.5967], ["O", 0.0891, 0.492, 0.7186], ["O", 0.3592, 0.9932, 0.4781], ["O", 0.5265, 0.8897, 0.3112], ["O", 0.0163, 0.8098, 0.9953], ["Sc", 0.5591, 0.8251, 0.7097], ["Sc", 0.4999, 0.4901, 0.2129], ["Sc", 0.2885, 0.5771, 0.39], ["Sc", 0.8156, 0.2259, 0.5064], ["Sc", 0.61, 0.8239, 0.1607], ["Sc", 0.1423, 0.8736, 0.8487], ["Sc", 0.5357, 0.0603, 0.5471], ["O", 0.3339, 0.4616, 0.815], ["O", 0.0265, 0.8218, 0.2501], ["O", 0.4365, 0.8098, 0.1103], ["Sc", 0.0267, 0.6842, 0.3746], ["O", 0.47, 0.5646, 0.3991], ["O", 0.2285, 0.2448, 0.6107], ["Sc", 0.0471, 0.9989, 0.2633], ["O", 0.0177, 0.1113, 0.6833], ["O", 0.0158, 0.463, 0.9913], ["Zr", 0.3852, 0.6871, 0.9865], ["Sc", 0.5259, 0.7506, 0.4254], ["O", 0.2577, 0.8149, 0.9584], ["O", 0.601, 0.649, 0.1996], ["O", 0.6783, 0.1164, 0.4548], ["O", 0.6608, 0.0521, 0.1873], ["O", 0.0361, 0.3788, 0.2074], ["Zr", 0.3657, 0.5998, 0.6932], ["Zr", 0.7836, 0.0457, 0.0395], ["Sc", 0.1319, 0.3999, 0.5589], ["O", 0.8957, 0.1483, 0.3453], ["Sc", 0.503, 0.1317, 0.8432], ["O", 0.9165, 0.6816, 0.5335], ["O", 0.8703, 0.2116, 0.0045], ["O", 0.1163, 0.8113, 0.5074], ["O", 0.7656, 0.4399, 0.0711], ["Sc", 0.2474, 0.0747, 0.0778], ["O", 0.4046, 0.1304, 0.0085], ["O", 0.9786, 0.3233, 0.4991], ["O", 0.638, 0.1305, 0.9702], ["Zr", 0.6161, 0.4918, 0.4748], ["Sc", 0.1595, 0.4542, 0.8777], ["O", 0.5236, 0.4599, 0.645], ["Zr", 0.0393, 0.6634, 0.6537], ["O", 0.4451, 0.5259, 0.0382], ["Sc", 0.8555, 0.8159, 0.8502], ["O", 0.1627, 0.0462, 0.9218], ["O", 0.1007, 0.1504, 0.1659], ["Sc", 0.2793, 0.8447, 0.5636], ["O", 0.2207, 0.711, 0.7066], ["O", 0.5445, 0.2074, 0.6727], ["Zr", 0.1816, 0.1406, 0.7626], ["O", 0.8183, 0.6564, 0.0394], ["O", 0.8943, 0.9885, 0.1681], ["O", 0.0018, 0.8415, 0.7303], ["O", 0.5275, 0.3193, 0.1178], ["O", 0.7821, 0.1945, 0.6825], ["O", 0.1185, 0.5665, 0.4844], ["Sc", 0.6797, 0.312, 0.9931], ["O", 0.1174, 0.0747, 0.4154], ["O", 0.6736, 0.6571, 0.4804], ["O", 0.7306, 0.379, 0.5457], ["O", 0.8602, 0.0131, 0.8649], ["O", 0.3364, 0.7605, 0.3911], ["Sc", 0.514, 0.1443, 0.1453], ["Sc", 0.7677, 0.0099, 0.3341], ["Sc", 0.7792, 0.7968, 0.5429], ["Zr", 0.8993, 0.1808, 0.8069], ["O", 0.434, 0.2314, 0.4853], ["O", 0.0662, 0.2669, 0.8535], ["Sc", 0.0279, 0.9597, 0.5718], ["Zr", 0.882, 0.7922, 0.1484], ["O", 0.2042, 0.9695, 0.6893], ["Sc", 0.1821, 0.4828, 0.1547], ["O", 0.9097, 0.6395, 0.7987], ["Sc", 0.3609, 0.9016, 0.2817], ["O", 0.7461, 0.8657, 0.0196], ["O", 0.6127, 0.8832, 0.5365], ["O", 0.2159, 0.5979, 0.0111], ["Sc", 0.4006, 0.3609, 0.9707], ["Zr", 0.8696, 0.5181, 0.9295], ["O", 0.7904, 0.3715, 0.8406], ["Sc", 0.7549, 0.5579, 0.2069], ["O", 0.6533, 0.4387, 0.3042], ["O", 0.21, 0.9299, 0.1798], ["O", 0.4985, 0.9865, 0.7339], ["O", 0.3625, 0.1004, 0.25], ["O", 0.166, 0.6396, 0.2521], ["O", 0.8807, 0.9373, 0.4801], ["O", 0.309, 0.4754, 0.567], ["Zr", 0.0397, 0.2588, 0.337], ["O", 0.3447, 0.218, 0.8023], ["O", 0.7507, 0.8313, 0.2749], ["O", 0.553, 0.3274, 0.8719], ["Sc", 0.0366, 0.2781, 0.0466], ["Sc", 0.6646, 0.34, 0.7133], ["Sc", 0.1487, 0.7641, 0.1046], ["O", 0.1992, 0.3106, 0.3883], ["O", 0.7332, 0.804, 0.7258], ["O", 0.3255, 0.4683, 0.2466], ["Zr", 0.3964, 0.3181, 0.6503], ["O", 0.4677, 0.6969, 0.8237], ["O", 0.8994, 0.6369, 0.2603], ["Zr", 0.2899, 0.1572, 0.4202]]}, "run_times": ["r²SCAN and HSE06 on the channel's crystal in our DFT code (8 atoms): 26 s on 16 vCPUs (Intel Xeon).", "melt, quench and vibrations of the glass with PET-MAD, 6 runs (106 atoms): 1,448 to 1,593 s each on 4 vCPUs (AMD EPYC, Intel Xeon).", "r²SCAN relaxation of the glass in our DFT code, 6 runs (106 atoms): 140 to 406 s each on 16 vCPUs (AMD EPYC, Intel Xeon).", "levels of the glass in our DFT code, once with HSE06 and twice with dielectric-dependent PBE0, 6 runs (106 atoms): 230 to 471 s each on 16 vCPUs (AMD EPYC, Intel Xeon).", "melt and quench of the insulator on the channel with PET-MAD, 10 runs (218 atoms): 555 to 1,508 s each on 16 vCPUs (AMD EPYC, Intel Xeon).", "r²SCAN relaxation of the stack in our DFT code, 10 runs (218 atoms): 106 to 323 s each on 16 vCPUs (AMD EPYC, Intel Xeon)."]}